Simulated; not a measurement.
{"formula": "Ag15In4Al", "space_group": "P4/mmm", "property": "Bader charges", "method": {"name": "r²SCAN, with Bader's analysis of the density", "program": "our DFT code", "known_error": "In our tests on over 100 crystals, our DFT code's and VASP's mean charges of an element differed by 0.01 e in the median, and by about 0.3 e at most, in perchlorates, where our DFT code's match a calculation with all the electrons."}, "notes": ["Sites are numbered by element in the order of the structure's list, and are given only where an element's atoms differ by 0.05 e or more.", "A Bader charge is not an oxidation state: in a salt it's usually smaller, and in an alloy it also counts how the atoms share the space.", "Our own script averages the atoms' charges, and gives any maximum of the density on a bond between two like atoms of a non-metal or metalloid to those atoms.", "Electrons between the atoms, as in an electride, count as an atom's unless the density has a maximum there."], "values": {"mean_charges_e": {"Ag": -0.18, "In": 0.44, "Al": 1.0}, "charges_of_unlike_sites_e": {"Ag1": -0.24, "Ag2": -0.14, "Ag3": -0.15, "Ag4": -0.15, "Ag5": -0.26, "Ag6": -0.14}, "mean_basin_volumes_Å3": {"Ag": 18.3, "In": 18.3, "Al": 12.2}}, "structure": {"cell": {"a": 4.159, "c": 20.814}, "sites": [["Ag", "1a", 0, 0, 0], ["Ag", "2e", 0, 0.5, 0.5], ["Ag", "2g", 0, 0, 0.1951], ["Ag", "2g", 0, 0, 0.3984], ["Ag", "4i", 0, 0.5, 0.0934], ["Ag", "4i", 0, 0.5, 0.2967], ["In", "2h", 0.5, 0.5, 0.1952], ["In", "2h", 0.5, 0.5, 0.3983], ["Al", "1c", 0.5, 0.5, 0]], "relaxed_in": "r²SCAN", "starting_structure": "a calculated one from the Alexandria database"}, "ground_state": {"method": "r²SCAN", "program": "our DFT code", "energy_above_hull_meV_per_atom": 20, "magnetic_order": "none"}, "run_times": {"this_property": ["Our DFT code, r²SCAN single point with Bader charges (20 atoms, 576 k-points): 23 s on 16 vCPUs (AMD EPYC)."]}}